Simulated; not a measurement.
{"formula": "C10H10N2O7S2Zn2", "space_group": "C2/c", "property": "effective masses", "method": {"name": "r²SCAN+rVV10 without spin–orbit coupling or phonons, as the bare bands' conductivity masses, averaged over each edge's carriers at 300 K", "program": "The DFT code and BoltzTraP2 26.3.1"}, "notes": ["A carrier's mass is the harmonic mean over directions.", "The distance to the next band is the least at one k-point, among the states within 0.1 eV of the edge.", "A density-of-states mass gives the effective density of states at 300 K, and can lie under the conductivity mass where a band isn't parabolic.", "Values are capped at 50 mₑ. A heavier mass is only rough, and the interpolation's noise can make it far too light.", "Coordinates of k are in the reciprocal axes of the conventional cell.", "The remaining notes are on the crystal's structure and ground state.", "The gap in r²SCAN+rVV10 is typically 20 to 30% too narrow, by our tests."], "caution": "Some of these results are doubtful; see the notes after them.", "values": {"electron_mass_mₑ": 7.5, "electron_masses_by_direction_mₑ": {"along b": 3.4, "along a": 9.3, "normal to the ab plane": "over 50"}, "electron_mass_within_layers_mₑ": 5.7, "electron_density_of_states_mass_mₑ": 7.2, "effective_density_of_conduction_states_at_300_K_per_cm3": 4.8e+20, "conduction_bottom_at": "zone-boundary point k = (0.5, 0.5, 0)", "distance_to_the_next_conduction_band_eV": 0.0, "hole_mass_mₑ": 7.2, "hole_masses_by_direction_mₑ": {"along b": 3.8, "at 2° from [101]": 7.7, "at 11° from [10−1]": 45}, "hole_mass_within_layers_mₑ": 6.9, "hole_density_of_states_mass_mₑ": 6.2, "effective_density_of_valence_states_at_300_K_per_cm3": 3.9e+20, "valence_top_at": "Γ", "distance_to_the_next_valence_band_eV": 0.0}, "structure": {"cell": {"a": 16.328, "b": 4.687, "c": 19.205, "beta": 102.11}, "sites": [["N", "8f", 0.1362, 0.1253, 0.3825], ["H", "8f", 0.0308, 0.2708, 0.6076], ["H", "8f", 0.0421, 0.3413, 0.2373], ["H", "8f", 0.0676, 0.1788, 0.8159], ["H", "8f", 0.1065, 0.3414, 0.5412], ["H", "8f", 0.1955, 0.4237, 0.4547], ["Zn", "8f", 0.2135, 0.195, 0.3157], ["C", "8f", 0.0189, 0.1183, 0.9103], ["C", "8f", 0.0283, 0.0259, 0.4753], ["C", "8f", 0.0738, 0.065, 0.866], ["C", "8f", 0.0938, 0.2233, 0.4917], ["C", "8f", 0.1453, 0.268, 0.4441], ["O", "4e", 0, 0.4657, 0.25], ["O", "8f", 0.1388, 0.1438, 0.2235], ["O", "8f", 0.1765, 0.474, 0.6488], ["O", "8f", 0.2402, 0.3962, 0.8311], ["S", "8f", 0.1676, 0.201, 0.1534]], "relaxed_in": "r²SCAN+rVV10", "starting_structure": "a measured one from the Crystallography Open Database"}, "ground_state": {"method": "r²SCAN+rVV10", "program": "dft", "energy_above_hull_meV_per_atom": 241, "magnetic_order": "none"}, "notes_on_the_results": {"notes": ["Electrons, whose edge lies at the zone-boundary point k = (0.5, 0.5, 0): 3.42 mₑ along b, 9.26 along a and over 9900 normal to the ab plane, with a harmonic mean of 7.49. Within the layers the mass runs from 3.42 mₑ along b to 17.1 along [10−1], with a harmonic mean of 5.70. Their density-of-states mass, with all bands and valleys, is 7.16 mₑ. At the edge's own wavevector, the next band lies 0.06 eV higher. Among the states within 0.1 eV of the edge, that vertical distance falls to zero."], "on_the_method": {"known_error": "We have no test on bands as narrow as its electrons' and holes', whose masses depend strongly on the functional, and whose real carriers often hop as small polarons."}}, "run_times": {"this_property": ["r²SCAN+rVV10 single point with band energies, 6 runs (66 atoms, 15 k-points): from 9 s (bands at 1 k-point) to 97 s (bands at 320 k-points) on 16 vCPUs (AMD EPYC), summing to 4.9 min.", "BoltzTraP2, band interpolation and Boltzmann transport (66 atoms, 6 bands, 171 irreducible k-points): 4 s on 4 vCPUs (AMD EPYC).", "Together these used 79 vCPU-minutes."]}}